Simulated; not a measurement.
{"material": "amorphous SiO₂/largely crystalline HfO₂ with an oxide layer of 50% Ce and 50% In", "family": "dipole layers between amorphous silica and largely crystalline hafnia", "design": {"dopant": "Ce", "codopant": "In", "share": 50}, "added_cations_1e14_per_cm2": {"Ce": 3.63, "In": 3.63}, "method": "Learned potentials made this structure. NEP89 quenched the two films, and PET-MAD relaxed them, and then, with every mass set to 25 u, melted the middle of the stack at 5000 K, held it at 3200 K for 4.5 ps, cooled it to 1400 K in 9 ps and then to 100 K, and relaxed it. r²SCAN at 500 eV (PAW, Γ point, dipole correction) then relaxed it for up to 12 steps, towards 0.12 eV/Å. Atoms tagged 0 stayed where the potentials put them, and those tagged 2 moved as one body. The undoped stacks' and crystalline oxides' values were calculated beforehand in the DFT code, with the same PAW files. A threshold shift is the vacuum step of a blank, which is the same stack with a layer of HfO₂, less this stack's.", "check_against_measurements": "This method missed its check: for six elements, differences between mean shifts were 0.32 V off, where 0.25 was allowed and predicting no change gives 0.44. That supports a large change's direction, and not its size. The other quantities are unchecked. No measured shift was compared for Ce. No measured shift was compared for In.", "limits": "There is no silicon channel, gate metal or fixed charge, and the layer was put at the interface by hand. The potentials have no explicit long-range electrostatics. PET-MAD's energies favour large dipoles more than r²SCAN's do, so it probably exaggerates differences between layers. The slab's free faces can set its gap. The melt's height is fixed by an assumed volume for each oxide, which the added thickness mostly repeats.", "note": "This is one small glass. Its step scatters from glass to glass by 0.6 to 1.2 V, depending on the layer, so only the mean of many is a prediction. A state's shares are as the DFT code divides it among the atoms, and another division would give other shares.", "zero_of_the_shifts": "The blank only adds HfO₂ to HfO₂, which should shift nothing, yet its vacuum step lies 0.26 ± 0.05 V from that of the stack with no layer, for an unknown cause. So the zero of these shifts is unsure by about that much, and those from the blank were mostly more negative than the measured ones.", "threshold_shift_of_all_cells_V": {"mean": -0.339, "standard_error": 0.061, "cells": 121, "mean_from_the_stack_with_no_layer": -0.083}, "r2SCAN": {"vacuum_step_hafnia_less_silica_eV": -1.719, "slab_gap_eV": 1.912, "highest_filled_state_shares": {"O": 0.88, "Si": 0.01, "Hf": 0.01, "Ce": 0.09, "In": 0.01}, "lowest_empty_state_shares": {"O": 0.04, "Si": 0.0, "Hf": 0.0, "Ce": 0.96, "In": 0.0}, "threshold_shift_V": 0.127, "largest_force_left_eV_per_angstrom": 0.665, "dopants": {"Ce": {"effective_coordination_number": 4.29, "oxygen_bond_angstrom": 2.17, "share_of_its_oxygens_on_Si": 0.35, "share_of_its_oxygens_on_Hf": 0.41}, "In": {"effective_coordination_number": 5.09, "oxygen_bond_angstrom": 2.125, "share_of_its_oxygens_on_Si": 0.33, "share_of_its_oxygens_on_Hf": 0.4}}, "Si_O_Si_bridges": 43, "oxygens_on_one_Si": 10, "O_O_bonds": 0}, "structure_from_the_learned_potentials": {"cell_angstrom": [10.5, 10.5, 29.0], "elements": "O O O Si O Si O Si O O O Si Si O Si O Si O O Si O O O Si Si O O O Si Si O Si O Si O Si O Si O Si O O Si O Si O O O O Si O O O O O O O O O O Si O Si O Si O O O O O Si O O O O O Hf O Hf Hf Hf Hf O O O O Hf O O Hf O O Hf O O Hf O O Hf O O O Hf O O O O Hf O Hf Hf O O O Hf O Hf O Hf O Hf O O Hf O O O O O O O O O O Hf Hf O Hf O Hf O O Hf O O O Ce Ce In O O O Ce Ce In O O O In O In O O O O O", "tags": "0001011001011100000101101101110001101010100110110100101011000011010100011111211122112121222222122211211121212212221112121112222121121121221221121111111111111111111111", "positions_angstrom": [[5.747, 2.725, 7.574], [1.735, 3.892, 5.606], [0.318, 4.396, 7.752], [6.255, 3.07, 9.086], [6.294, 5.914, 7.434], [3.502, 3.588, 10.493], [1.471, 0.023, 11.783], [0.259, 4.372, 6.125], [9.318, 0.576, 5.344], [6.365, 2.986, 12.531], [5.131, 6.697, 5.339], [9.495, 9.512, 10.509], [0.93, 4.819, 9.206], [2.98, 1.239, 13.428], [8.843, 1.992, 6.004], [10.344, 5.91, 5.722], [7.461, 5.685, 8.536], [9.013, 8.357, 5.984], [1.593, 8.544, 7.708], [6.711, 8.0, 10.512], [6.5, 4.325, 5.383], [5.518, 8.805, 9.779], [9.664, 9.371, 12.158], [5.953, 2.95, 5.985], [1.464, 7.976, 9.208], [6.267, 7.801, 12.061], [3.918, 0.04, 8.571], [9.457, 3.734, 16.351], [10.23, 3.653, 11.845], [4.159, 8.931, 8.94], [9.634, 3.344, 5.514], [9.035, 6.769, 6.186], [1.346, 0.962, 8.376], [2.13, 1.485, 12.026], [4.67, 6.9, 14.134], [6.416, 5.857, 5.805], [0.196, 8.584, 9.969], [2.049, 9.017, 6.225], [6.836, 1.954, 10.11], [10.226, 0.905, 8.407], [7.059, 6.544, 9.856], [4.352, 7.884, 7.677], [3.193, 3.701, 6.334], [1.266, 6.391, 9.174], [5.654, 8.024, 13.571], [0.735, 9.336, 5.368], [2.902, 8.405, 9.85], [3.241, 1.993, 10.933], [9.304, 1.963, 7.573], [7.418, 2.098, 11.661], [8.743, 6.346, 7.759], [9.842, 10.011, 7.68], [10.428, 4.43, 10.406], [4.4, 3.028, 5.421], [8.031, 8.911, 10.27], [3.531, 5.275, 6.815], [4.933, 3.72, 9.756], [3.564, 4.343, 11.915], [7.236, 1.981, 5.669], [2.794, 10.474, 6.333], [9.833, 9.723, 6.08], [7.792, 6.409, 5.231], [0.513, 9.865, 12.928], [8.858, 2.82, 11.658], [3.943, 6.858, 6.441], [9.704, 0.542, 9.931], [7.516, 4.09, 8.853], [7.427, 2.875, 18.165], [2.828, 7.73, 5.628], [3.059, 2.506, 7.456], [2.815, 0.906, 7.686], [7.518, 0.655, 12.394], [2.289, 8.063, 20.011], [4.134, 0.064, 18.058], [3.988, 3.924, 15.128], [0.582, 8.008, 18.033], [0.513, 5.641, 23.339], [2.286, 5.509, 19.98], [9.329, 4.042, 18.387], [0.495, 1.326, 19.659], [2.264, 8.305, 22.234], [7.512, 5.642, 23.339], [0.602, 2.692, 18.171], [2.272, 0.29, 19.75], [7.513, 6.894, 21.755], [0.445, 0.079, 17.925], [9.262, 8.305, 22.237], [5.749, 2.805, 20.09], [7.51, 4.17, 21.951], [5.759, 3.054, 22.241], [0.511, 9.42, 21.951], [9.26, 4.494, 23.766], [7.513, 0.389, 23.345], [7.51, 1.643, 21.763], [1.844, 6.213, 15.54], [0.512, 0.388, 23.345], [5.767, 9.742, 23.767], [2.262, 4.492, 23.769], [2.258, 4.074, 18.548], [2.293, 2.791, 20.124], [7.515, 9.423, 21.948], [5.779, 8.038, 20.113], [7.589, 6.656, 19.65], [5.761, 5.543, 19.617], [5.757, 1.686, 23.718], [1.324, 2.883, 15.333], [2.26, 6.934, 23.707], [0.533, 6.664, 19.61], [5.762, 6.937, 23.709], [4.011, 5.641, 23.337], [5.78, 4.141, 18.181], [4.008, 4.168, 21.949], [9.26, 9.74, 23.769], [9.264, 1.684, 23.718], [2.36, 9.369, 18.268], [9.238, 8.067, 19.958], [5.747, 9.37, 18.561], [2.259, 1.682, 23.72], [9.226, 9.351, 18.238], [5.759, 4.496, 23.763], [4.062, 1.479, 19.618], [7.004, 8.116, 14.531], [9.303, 9.058, 16.158], [2.26, 3.051, 22.244], [0.512, 6.893, 21.754], [4.012, 6.894, 21.754], [2.264, 9.739, 23.764], [2.27, 9.355, 16.181], [9.264, 6.935, 23.711], [8.28, 1.204, 15.456], [4.088, 8.064, 18.095], [0.512, 1.641, 21.762], [9.619, 6.443, 15.425], [9.245, 0.272, 19.791], [9.26, 3.054, 22.243], [3.981, 6.694, 19.59], [4.009, 1.642, 21.762], [5.765, 8.305, 22.235], [9.314, 5.533, 19.936], [4.014, 0.389, 23.344], [4.016, 9.421, 21.951], [9.27, 2.776, 20.063], [7.486, 1.453, 19.622], [0.512, 4.168, 21.952], [10.201, 4.63, 13.09], [3.73, 5.405, 17.915], [7.676, 6.58, 16.078], [8.116, 10.21, 14.217], [3.118, 9.783, 14.367], [7.801, 5.384, 18.02], [10.419, 0.368, 14.05], [4.049, 2.92, 18.153], [10.419, 1.706, 16.023], [4.482, 3.137, 13.439], [3.886, 5.895, 15.783], [5.899, 5.324, 16.421], [7.388, 7.941, 18.013], [4.996, 9.516, 13.719], [0.385, 4.772, 15.005], [7.43, 10.471, 18.09], [0.646, 7.948, 15.758], [0.97, 2.59, 12.048], [5.762, 0.276, 19.994], [2.335, 4.079, 9.508], [0.575, 5.214, 18.13], [1.369, 8.725, 13.7]]}, "structure_after_r2SCAN": {"cell_angstrom": [10.5, 10.5, 29.0], "elements": "O O O Si O Si O Si O O O Si Si O Si O Si O O Si O O O Si Si O O O Si Si O Si O Si O Si O Si O Si O O Si O Si O O O O Si O O O O O O O O O O Si O Si O Si O O O O O Si O O O O O Hf O Hf Hf Hf Hf O O O O Hf O O Hf O O Hf O O Hf O O Hf O O O Hf O O O O Hf O Hf Hf O O O Hf O Hf O Hf O Hf O O Hf O O O O O O O O O O Hf Hf O Hf O Hf O O Hf O O O Ce Ce In O O O Ce Ce In O O O In O In O O O O O", "tags": "0001011001011100000101101101110001101010100110110100101011000011010100011111211122112121222222122211211121212212221112121112222121121121221221121111111111111111111111", "positions_angstrom": [[5.747, 2.725, 7.574], [1.735, 3.892, 5.606], [0.318, 4.396, 7.752], [6.237, 3.114, 9.077], [6.294, 5.914, 7.434], [3.536, 3.759, 10.424], [1.572, 0.166, 11.511], [0.259, 4.372, 6.125], [9.318, 0.576, 5.344], [6.254, 2.972, 12.578], [5.131, 6.697, 5.339], [9.554, 9.594, 10.522], [0.932, 4.899, 9.157], [2.963, 1.4, 13.246], [8.843, 1.992, 6.004], [10.344, 5.91, 5.722], [7.461, 5.685, 8.536], [9.013, 8.357, 5.984], [1.593, 8.544, 7.708], [6.8, 8.066, 10.444], [6.5, 4.325, 5.383], [5.575, 8.834, 9.73], [9.798, 9.517, 12.164], [5.953, 2.95, 5.985], [1.494, 8.027, 9.218], [6.442, 7.951, 12.025], [3.918, 0.04, 8.571], [10.102, 4.26, 16.036], [10.222, 3.807, 11.751], [4.19, 8.94, 8.926], [9.634, 3.344, 5.514], [9.035, 6.769, 6.186], [1.346, 0.962, 8.376], [2.149, 1.646, 11.828], [4.698, 7.934, 14.12], [6.416, 5.857, 5.805], [0.262, 8.675, 9.996], [2.049, 9.017, 6.225], [6.788, 2.026, 10.147], [10.226, 0.905, 8.407], [7.096, 6.58, 9.848], [4.352, 7.884, 7.677], [3.193, 3.701, 6.334], [1.218, 6.467, 9.153], [5.955, 8.685, 13.387], [0.735, 9.336, 5.368], [2.947, 8.408, 9.854], [3.263, 2.163, 10.768], [9.304, 1.963, 7.573], [7.39, 2.254, 11.673], [8.743, 6.346, 7.759], [9.842, 10.011, 7.68], [10.378, 4.509, 10.294], [4.4, 3.028, 5.421], [8.116, 8.973, 10.223], [3.531, 5.275, 6.815], [4.971, 3.896, 9.704], [3.554, 4.501, 11.856], [7.236, 1.981, 5.669], [2.794, 10.474, 6.333], [9.833, 9.723, 6.08], [7.792, 6.409, 5.231], [0.738, 10.022, 12.748], [8.755, 3.126, 11.698], [3.943, 6.858, 6.441], [9.709, 0.617, 9.932], [7.516, 4.09, 8.853], [7.962, 3.472, 17.82], [2.828, 7.73, 5.628], [3.059, 2.506, 7.456], [2.815, 0.906, 7.686], [7.786, 0.842, 12.362], [2.829, 8.689, 19.671], [4.652, 0.669, 17.723], [4.593, 4.504, 15.01], [1.069, 8.583, 17.746], [1.06, 6.283, 23.003], [2.827, 6.129, 19.677], [9.885, 4.637, 18.031], [1.034, 1.946, 19.317], [2.811, 8.948, 21.899], [8.059, 6.284, 23.003], [1.218, 3.265, 17.8], [2.802, 0.911, 19.407], [8.061, 7.536, 21.42], [0.95, 0.659, 17.594], [9.81, 8.947, 21.902], [6.295, 3.439, 19.744], [8.058, 4.812, 21.616], [6.307, 3.696, 21.906], [1.059, 10.062, 21.616], [9.808, 5.136, 23.431], [8.061, 1.032, 23.009], [8.057, 2.286, 21.428], [2.303, 6.65, 15.279], [1.06, 1.031, 23.01], [6.314, 10.384, 23.431], [2.81, 5.134, 23.433], [2.8, 4.688, 18.239], [2.834, 3.411, 19.801], [8.062, 10.065, 21.612], [6.3, 8.663, 19.79], [8.119, 7.247, 19.334], [6.308, 6.157, 19.298], [6.304, 2.328, 23.382], [1.987, 3.484, 14.779], [2.808, 7.576, 23.371], [1.065, 7.252, 19.313], [6.309, 7.579, 23.373], [4.558, 6.284, 23.002], [6.317, 4.739, 17.872], [4.556, 4.811, 21.613], [9.808, 10.383, 23.434], [9.811, 2.326, 23.382], [2.893, 9.967, 17.944], [9.761, 8.69, 19.656], [6.271, 9.978, 18.241], [2.807, 2.324, 23.384], [9.742, 9.949, 17.966], [6.307, 5.138, 23.428], [4.589, 2.088, 19.288], [7.246, 8.715, 14.402], [9.688, 9.47, 15.91], [2.807, 3.694, 21.908], [1.059, 7.535, 21.418], [4.56, 7.536, 21.418], [2.812, 10.382, 23.429], [2.695, 9.841, 15.883], [9.812, 7.577, 23.375], [9.008, 1.819, 15.339], [4.624, 8.661, 17.758], [1.059, 2.284, 21.426], [10.079, 6.969, 15.061], [9.77, 0.898, 19.47], [9.808, 3.696, 21.907], [4.523, 7.316, 19.281], [4.556, 2.285, 21.426], [6.312, 8.948, 21.899], [9.842, 6.143, 19.609], [4.562, 1.031, 23.009], [4.564, 10.064, 21.615], [9.838, 3.396, 19.704], [8.019, 2.069, 19.282], [1.06, 4.811, 21.616], [10.37, 4.856, 12.938], [4.288, 6.004, 17.647], [8.169, 7.179, 15.796], [8.541, 10.712, 14.222], [3.49, 9.904, 13.988], [8.344, 5.966, 17.687], [10.793, 0.605, 13.87], [4.588, 3.514, 17.83], [11.093, 2.268, 15.626], [4.336, 3.318, 13.472], [4.358, 6.478, 15.56], [6.414, 5.986, 16.114], [7.894, 8.528, 17.724], [5.38, 10.208, 13.266], [0.848, 5.309, 14.617], [7.953, 11.069, 17.754], [1.1, 8.383, 15.559], [0.917, 2.676, 11.881], [6.293, 0.904, 19.654], [2.366, 4.232, 9.444], [1.112, 5.811, 17.841], [1.661, 8.911, 13.467]]}, "run_times": ["melt and quench of 2 cells with the learned potential PET-MAD, 64 runs (166 atoms): 2,064 to 6,425 s each on 4 vCPUs (AMD EPYC, Intel Xeon).", "r²SCAN relaxation, 127 runs (166 atoms): 439 to 4,465 s each on 16 vCPUs (AMD EPYC, Intel Xeon).", "HSE06 single point, 4 runs (166 atoms): 802 to 1,595 s each on 16 vCPUs (AMD EPYC, Intel Xeon).", "r²SCAN relaxation, with no result as it passed its time limit: 21,604 s on 16 vCPUs (AMD EPYC)."]}